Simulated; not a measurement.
{"series": "Ni(CH3C(O)CHC(CH2)O)(acac)* (acac is acetylacetonate, C5H7O2), on the clean faces of conductors", "what_changes": "the face", "about": "These values are gathered from the members' own records, and the series may have further members that aren't given here. A pair of members is compared in the methods that have both. The methods disagree on it if two put it in opposite orders, each by more than any stated margin, and it's otherwise too close to tell if one is within that margin. Signs are counted likewise. A percentage is null where the mean size is within the margin. Agreement between methods doesn't show that they're right.", "quantities": [{"quantity": "the energy of Ni(solid) + 10 CH4(g) + 4 H2O(g) → Ni(CH3C(O)CHC(CH2)O)(acac)* + 17.5 H2(g), in eV", "methods_and_checks": ["Plane-wave PAW DFT. rev-vdW-DF2 made the structures and vibrations, from starts that learned potentials proposed, and r²SCAN+rVV10, optB88-vdW and RPBE are single points on those structures. optB88-vdW is close kin to rev-vdW-DF2, so their agreement shows little, and RPBE has no dispersion, so it binds large fragments too weakly. A star marks what is adsorbed. Each fragment is alone in its cell on a clean face, where a film that grows is crowded and rough. Energies are electronic, with no zero-point energy unless they say so. Against 9 binding energies of H, O and small molecules on Ru, Rh and Ir, derived from measurements, the mean absolute error was 0.33 eV (29% of the mean size) in rev-vdW-DF2, 0.49 (43%) in r²SCAN+rVV10, 0.33 (29%) in optB88-vdW and 0.29 (25%) in RPBE. In rev-vdW-DF2, all of them were too strong. RPBE's error is mostly that of NH₃ and two alkanes, which it binds too weakly or not at all. In rev-vdW-DF2, 7 differences between them of over 0.2 eV (0.61 on average) were 25% off, and 100% had the right sign. So rev-vdW-DF2 missed our pass mark (0.2 eV and 25%, with differences under 50% off and 85% right in sign). Trends between faces are barely tested. No measured case had a halogen, a precursor or a large ligand, or was on Mo or a compound. In all 26 whole reactions that were checked against tabulated enthalpies (of metal halides, carbonyls and RuO₄), all four methods put the way from the gaseous precursor to the film too far uphill, by a mean 1.6 to 1.9 eV a molecule (47% to 57% of the mean size). Their spread doesn't show this error, and how it's shared among the steps is unknown."], "members": [{"member": "Ni(111)", "note": "It changes the cell's moment by -1.1 μB in rev-vdW-DF2, but by +1.0 in r²SCAN+rVV10, so their magnetic states may differ.", "rev-vdW-DF2": 9.21, "r²SCAN+rVV10": 9.46, "optB88-vdW": 8.82, "RPBE": 14.5}, {"member": "NiAl(100)", "note": "In DFT 1 of its 6 starts didn't stay whole, and the lowest of those became Ni(CH3C(O)CHC(CH2)O)* + acac*, so this minimum may be a high and short-lived one, whose energy is no guide to how strongly the face binds it.", "rev-vdW-DF2": 4.48, "r²SCAN+rVV10": 5.42, "optB88-vdW": 3.89, "RPBE": 9.02}, {"member": "NiSi(010)", "rev-vdW-DF2": 7.32, "r²SCAN+rVV10": 8.18, "optB88-vdW": 6.96}, {"member": "NiSi(111)", "rev-vdW-DF2": 7.43, "r²SCAN+rVV10": 8.26, "optB88-vdW": 7.0, "RPBE": 11.72}, {"member": "NiSi₂(111)", "note": "In DFT 1 of its 5 starts didn't stay whole, and the lowest of those became Ni(CH3C(O)CHC(CH2)O)* + acac*, so this minimum may be a high and short-lived one, whose energy is no guide to how strongly the face binds it.", "rev-vdW-DF2": 8.6, "r²SCAN+rVV10": 9.62, "optB88-vdW": 8.05, "RPBE": 12.59}, {"member": "Ni₂Al₃(10-11)", "note": "It is 0.20 eV higher in rev-vdW-DF2 in the lowest pose found with no bond past the usual limit.", "rev-vdW-DF2": 5.78, "r²SCAN+rVV10": 6.79, "optB88-vdW": 5.15, "RPBE": 9.83}]}]}